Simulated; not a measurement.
{"property": "capture of carriers at a defect's level", "host": "zinc-blende GaAs", "formula": "GaAs", "space_group": "F-43m", "defect": "B on a site of Ga next to O on a site of As", "symbol": "B_Ga–O_As", "level": "(0/-1)", "method": "Every value is calculated by DFT, and not measured, in a plane-wave PAW program. The cell has 216 sites, on r²SCAN's lattice. Each charge's start came from a search of many sites, shapes and spins in r²SCAN and HSE06, on an earlier build. HSE06 relaxed those starts. To find two states that a downhill path joins, one charge's structure is then given the other charge and relaxed. There is no spin–orbit coupling, dispersion term, vibrational entropy or narrowing of the gap by vibrations.", "no_result_in_HSE06": "When the lowest B_Ga–O_As(-1) was given a hole, a carrier stayed spread over the cell as it relaxed. When the lowest B_Ga–O_As(0) was given an electron, it relaxed to a state 1.27 eV above the lowest B_Ga–O_As(-1). No two localised states with their level in the gap were obtained. So it has no curves, which doesn't show that the real defect lacks this level.", "run_times": ["HSE06 relaxation and search for lower electronic states in the DFT code, 4 runs (216 atoms): 51 to 90 s each on one H100."]}